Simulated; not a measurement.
{"material": "amorphous SiO₂/largely crystalline HfO₂ with an oxide layer of 75% Yb and 25% In", "family": "dipole layers between amorphous silica and largely crystalline hafnia", "design": {"dopant": "Yb", "codopant": "In", "share": 25}, "added_cations_1e14_per_cm2": {"In": 1.81, "Yb": 5.44}, "method": "Learned potentials made this structure. NEP89 quenched the two films, and PET-MAD relaxed them, and then, with every mass set to 25 u, melted the middle of the stack at 5000 K, held it at 3200 K for 4.5 ps, cooled it to 1400 K in 9 ps and then to 100 K, and relaxed it. r²SCAN in VASP at 420 eV (PAW, Γ point, dipole correction) then relaxed it for up to 12 steps, towards 0.12 eV/Å. Atoms tagged 0 stayed where the potentials put them, and those tagged 2 moved as one body. A threshold shift is the vacuum step of a blank, which is the same stack with a layer of HfO₂, less this stack's. The learned potential is poor for open 4f shells, so it melted Lu in place of Yb, and only the DFT relaxation tells the two apart. There Yb is trivalent, with its 4f electrons held in the core, so their levels are left out of the gap. Our DFT code has no PAW file of Eu, Gd or Yb with 4f in the core, so VASP calculated these cells. The undoped ones are our DFT code's.", "check_against_measurements": "This method missed its check: for six elements, differences between mean shifts were 0.32 V off, where 0.25 was allowed and predicting no change gives 0.44. That supports a large change's direction, and not its size. The other quantities are unchecked. No measured shift was compared for In. No measured shift was compared for Yb.", "limits": "There is no silicon channel, gate metal or fixed charge, and the layer was put at the interface by hand. The potentials have no explicit long-range electrostatics. PET-MAD's energies favour large dipoles more than r²SCAN's do, so it probably exaggerates differences between layers. The slab's free faces can set its gap. The melt's height is fixed by an assumed volume for each oxide, which the added thickness mostly repeats.", "note": "This is one small glass. Its step scatters from glass to glass by 0.6 to 1.2 V, depending on the layer, so only the mean of many is a prediction. A state's shares are of its weight inside VASP's PAW spheres, and another division would give other shares.", "zero_of_the_shifts": "The blank only adds HfO₂ to HfO₂, which should shift nothing, yet its vacuum step lies 0.26 ± 0.05 V from that of the stack with no layer, for an unknown cause. So the zero of these shifts is unsure by about that much, and those from the blank were mostly more negative than the measured ones. This layer's mean shift is negative from the blank and positive from the stack with no layer, so the calculation doesn't show which way it moves a threshold.", "threshold_shift_of_all_cells_V": {"mean": -0.165, "standard_error": 0.072, "cells": 125, "mean_from_the_stack_with_no_layer": 0.103}, "r2SCAN": {"vacuum_step_hafnia_less_silica_eV": -1.142, "slab_gap_eV": 3.523, "highest_filled_state_shares": {"O": 0.95, "Si": 0.0, "Hf": 0.05, "In": 0.0, "Yb": 0.0}, "lowest_empty_state_shares": {"O": 0.42, "Si": 0.03, "Hf": 0.03, "In": 0.46, "Yb": 0.06}, "threshold_shift_V": -0.224, "largest_force_left_eV_per_angstrom": 0.186, "dopants": {"In": {"effective_coordination_number": 5.06, "oxygen_bond_angstrom": 2.137, "share_of_its_oxygens_on_Si": 0.73, "share_of_its_oxygens_on_Hf": 0.45}, "Yb": {"effective_coordination_number": 4.7, "oxygen_bond_angstrom": 2.178, "share_of_its_oxygens_on_Si": 0.56, "share_of_its_oxygens_on_Hf": 0.67}}, "Si_O_Si_bridges": 38, "oxygens_on_one_Si": 21, "O_O_bonds": 0}, "structure_from_the_learned_potentials": {"cell_angstrom": [10.5, 10.5, 29.0], "elements": "O O O O O Si Si O Si Si Si Si O O O O O O Si O O O Si O Si Si O Si Si O O O O O O Si O O O O Si O O O O Si Si Si O O O Si Si Si O O O O O O O Si O O O Si O O Si Si O O Hf O O O Hf Hf O O O O Hf O O Hf O O Hf O Hf O O O Hf O O O O O Hf Hf O O O O O O O Hf O O O O O O O Hf Hf Hf Hf O O O O O Hf O O Hf Hf O O Hf Hf O O Hf Hf O Hf Hf O O In Yb O O O O O O Yb O O Yb O In O O Yb Yb O Yb", "tags": "00011101110100101100001110110011101000110001010010101100001001111000111112211211212111211122221112222112222221121112112221112222221211211211122111111111111111111111", "positions_angstrom": [[0.65, 7.372, 8.604], [7.923, 1.244, 8.832], [8.606, 9.774, 5.819], [9.068, 6.186, 17.037], [6.337, 6.154, 16.395], [7.72, 6.652, 10.036], [7.054, 9.508, 6.262], [6.381, 6.574, 10.915], [8.054, 2.816, 9.225], [9.516, 2.663, 11.943], [3.577, 5.791, 7.194], [6.825, 6.341, 14.867], [9.646, 9.429, 8.127], [1.666, 3.479, 5.267], [8.78, 7.892, 10.077], [0.365, 2.667, 7.366], [2.315, 2.989, 13.703], [0.795, 5.201, 10.048], [6.63, 6.561, 6.997], [2.725, 1.775, 6.889], [2.504, 6.864, 6.595], [7.392, 6.573, 8.442], [9.283, 7.467, 16.015], [3.391, 2.317, 9.929], [7.987, 3.507, 14.653], [6.426, 0.661, 8.57], [5.944, 0.283, 10.067], [10.222, 5.362, 11.221], [10.016, 9.482, 6.559], [9.395, 3.806, 5.495], [9.292, 2.785, 10.334], [8.724, 5.468, 10.682], [5.531, 6.984, 14.073], [0.58, 0.2, 6.376], [6.739, 2.276, 14.524], [1.262, 1.297, 7.379], [8.175, 3.65, 7.808], [7.003, 2.709, 5.568], [6.753, 3.248, 10.078], [0.006, 4.003, 12.161], [0.353, 3.848, 6.219], [1.536, 0.612, 8.807], [5.041, 6.431, 7.286], [3.485, 10.133, 10.253], [3.737, 4.37, 6.449], [1.788, 7.157, 12.506], [5.783, 1.675, 5.878], [3.136, 2.977, 5.884], [0.253, 6.53, 12.258], [4.432, 2.27, 5.15], [9.866, 1.257, 12.539], [7.929, 3.869, 6.221], [2.346, 5.625, 10.104], [2.562, 0.953, 9.998], [6.676, 9.743, 7.835], [6.801, 7.912, 6.092], [5.627, 1.62, 7.512], [6.175, 0.134, 5.436], [4.785, 1.264, 12.092], [0.434, 5.36, 6.836], [0.163, 8.031, 6.142], [10.13, 8.488, 9.356], [0.385, 9.221, 10.553], [8.214, 3.139, 12.854], [6.336, 10.209, 15.313], [0.928, 6.899, 7.048], [2.892, 5.455, 8.626], [7.207, 5.324, 6.11], [4.822, 10.365, 11.148], [5.841, 1.298, 15.494], [1.912, 1.207, 11.504], [2.583, 7.016, 11.026], [1.634, 8.468, 16.222], [1.517, 0.157, 21.837], [10.262, 8.262, 23.847], [3.011, 1.947, 17.628], [2.957, 2.767, 15.714], [3.264, 1.573, 22.32], [3.084, 1.688, 20.257], [8.098, 3.236, 16.329], [6.766, 0.204, 23.791], [2.173, 6.705, 17.476], [10.262, 6.822, 22.323], [9.613, 4.057, 14.801], [3.002, 4.239, 19.412], [7.255, 5.949, 18.25], [5.013, 7.936, 22.033], [8.078, 7.384, 14.893], [9.96, 4.093, 16.975], [5.295, 9.626, 18.301], [5.014, 9.41, 23.422], [8.525, 5.408, 21.837], [3.264, 0.204, 23.793], [8.511, 7.934, 22.035], [1.73, 2.556, 19.006], [3.417, 6.703, 20.248], [7.178, 4.896, 14.281], [6.76, 8.262, 23.85], [5.013, 2.688, 22.03], [6.765, 5.453, 23.792], [5.014, 4.159, 23.42], [1.662, 5.981, 19.253], [7.145, 7.942, 18.44], [10.267, 5.453, 23.797], [3.264, 5.454, 23.795], [3.265, 8.264, 23.847], [8.525, 0.156, 21.837], [1.516, 5.406, 21.838], [10.266, 0.202, 23.795], [10.405, 0.25, 17.465], [0.608, 4.358, 18.756], [8.514, 2.685, 22.035], [4.844, 6.475, 18.307], [0.634, 0.721, 19.43], [6.418, 6.473, 20.214], [1.513, 7.935, 22.036], [4.282, 1.21, 15.036], [7.384, 2.565, 18.33], [3.262, 6.824, 22.322], [6.761, 6.824, 22.323], [1.514, 9.409, 23.422], [1.156, 9.18, 18.061], [3.515, 8.23, 15.639], [6.023, 4.168, 18.596], [5.019, 0.161, 21.836], [10.266, 3.012, 23.844], [8.514, 9.408, 23.422], [6.762, 3.014, 23.846], [1.517, 2.685, 22.033], [1.516, 4.158, 23.422], [1.452, 9.327, 20.066], [3.266, 3.013, 23.846], [5.972, 1.572, 17.112], [4.747, 5.021, 19.842], [6.763, 1.575, 22.321], [0.463, 7.414, 19.986], [5.024, 9.163, 12.179], [8.517, 4.158, 23.421], [5.087, 8.075, 19.516], [6.488, 1.717, 19.9], [3.334, 2.847, 11.942], [10.265, 1.572, 22.32], [5.015, 5.409, 21.836], [0.244, 2.236, 17.364], [0.999, 4.661, 14.064], [4.765, 9.206, 14.255], [3.176, 4.684, 11.109], [4.967, 3.944, 12.601], [1.864, 8.621, 13.132], [0.25, 7.286, 15.353], [4.189, 4.16, 15.848], [1.412, 4.192, 16.047], [4.622, 0.957, 19.057], [8.48, 0.778, 17.941], [9.201, 8.941, 16.716], [4.045, 6.174, 16.353], [2.51, 6.067, 13.496], [6.404, 2.653, 11.997], [8.526, 4.226, 18.58], [3.364, 9.288, 19.892], [0.7, 10.204, 12.274], [7.197, 9.706, 17.303], [0.974, 10.306, 15.777], [4.8, 6.005, 12.14]]}, "structure_after_r2SCAN": {"cell_angstrom": [10.5, 10.5, 29.0], "elements": "O O O O O Si Si O Si Si Si Si O O O O O O Si O O O Si O Si Si O Si Si O O O O O O Si O O O O Si O O O O Si Si Si O O O Si Si Si O O O O O O O Si O O O Si O O Si Si O O Hf O O O Hf Hf O O O O Hf O O Hf O O Hf O Hf O O O Hf O O O O O Hf Hf O O O O O O O Hf O O O O O O O Hf Hf Hf Hf O O O O O Hf O O Hf Hf O O Hf Hf O O Hf Hf O Hf Hf O O In Yb O O O O O O Yb O O Yb O In O O Yb Yb O Yb", "tags": "00011101110100101100001110110011101000110001010010101100001001111000111112211211212111211122221112222112222221121112112221112222221211211211122111111111111111111111", "positions_angstrom": [[0.65, 7.372, 8.604], [7.923, 1.244, 8.832], [8.606, 9.774, 5.819], [8.917, 6.152, 16.714], [6.214, 5.98, 16.067], [7.702, 6.691, 10.022], [7.054, 9.508, 6.262], [6.358, 6.57, 10.877], [8.035, 2.82, 9.192], [9.497, 2.718, 11.816], [3.577, 5.791, 7.194], [6.65, 6.277, 14.553], [9.646, 9.429, 8.127], [1.666, 3.479, 5.267], [8.762, 7.928, 10.066], [0.365, 2.667, 7.366], [2.05, 3.018, 13.525], [0.728, 5.23, 9.929], [6.63, 6.561, 6.997], [2.725, 1.775, 6.889], [2.504, 6.864, 6.595], [7.392, 6.573, 8.442], [9.112, 7.396, 15.647], [3.332, 2.19, 9.97], [7.813, 3.511, 14.327], [6.426, 0.661, 8.57], [5.981, 0.296, 10.085], [10.198, 5.413, 11.128], [10.016, 9.482, 6.559], [9.395, 3.806, 5.495], [9.315, 2.84, 10.216], [8.69, 5.513, 10.66], [5.272, 6.838, 13.882], [0.58, 0.2, 6.376], [6.514, 2.252, 14.182], [1.262, 1.297, 7.379], [8.175, 3.65, 7.808], [7.003, 2.709, 5.568], [6.715, 3.213, 10.031], [-0.066, 4.069, 12.067], [0.353, 3.848, 6.219], [1.536, 0.612, 8.807], [5.041, 6.431, 7.286], [3.537, 10.004, 10.029], [3.737, 4.37, 6.449], [1.876, 7.163, 12.415], [5.783, 1.675, 5.878], [3.136, 2.977, 5.884], [0.329, 6.558, 12.16], [4.432, 2.27, 5.15], [9.92, 1.342, 12.416], [7.929, 3.869, 6.221], [2.293, 5.557, 10.074], [2.543, 0.789, 10.023], [6.676, 9.743, 7.835], [6.801, 7.912, 6.092], [5.627, 1.62, 7.512], [6.175, 0.134, 5.436], [4.673, 0.967, 12.094], [0.434, 5.36, 6.836], [0.163, 8.031, 6.142], [10.143, 8.51, 9.381], [0.373, 9.188, 10.639], [8.127, 3.053, 12.658], [6.044, 10.23, 14.938], [0.928, 6.899, 7.048], [2.892, 5.455, 8.626], [7.207, 5.324, 6.11], [4.808, 10.177, 11.015], [5.581, 1.31, 15.146], [1.977, 0.913, 11.57], [2.661, 6.944, 10.965], [1.478, 8.428, 15.752], [1.202, 0.103, 21.304], [9.946, 8.208, 23.314], [2.746, 1.837, 17.238], [2.725, 2.817, 15.455], [2.949, 1.519, 21.787], [2.778, 1.614, 19.78], [7.876, 3.177, 15.971], [6.45, 0.149, 23.259], [1.936, 6.711, 16.954], [9.947, 6.768, 21.79], [9.408, 4.161, 14.554], [2.748, 4.182, 18.86], [7.079, 5.884, 17.896], [4.698, 7.882, 21.5], [7.886, 7.332, 14.549], [9.713, 4.04, 16.654], [5.116, 9.586, 17.878], [4.698, 9.356, 22.889], [8.209, 5.354, 21.305], [2.948, 0.15, 23.26], [8.195, 7.88, 21.503], [1.443, 2.5, 18.58], [3.109, 6.655, 19.732], [6.996, 4.873, 13.861], [6.444, 8.208, 23.317], [4.698, 2.634, 21.497], [6.45, 5.398, 23.259], [4.698, 4.105, 22.888], [1.418, 5.938, 18.705], [6.947, 7.866, 17.978], [9.951, 5.399, 23.264], [2.948, 5.4, 23.262], [2.949, 8.21, 23.315], [8.209, 0.102, 21.305], [1.201, 5.352, 21.305], [9.95, 0.148, 23.262], [10.16, 0.228, 16.915], [0.323, 4.287, 18.422], [8.199, 2.631, 21.502], [4.563, 6.452, 17.811], [0.326, 0.672, 18.922], [6.119, 6.454, 19.734], [1.198, 7.881, 21.504], [4.005, 1.246, 14.69], [7.134, 2.505, 17.945], [2.947, 6.77, 21.789], [6.446, 6.769, 21.79], [1.199, 9.355, 22.89], [1.007, 9.27, 17.49], [3.408, 8.389, 15.409], [5.828, 4.135, 18.219], [4.703, 0.106, 21.304], [9.95, 2.958, 23.312], [8.199, 9.354, 22.889], [6.447, 2.96, 23.313], [1.201, 2.631, 21.5], [1.201, 4.104, 22.889], [1.193, 9.308, 19.533], [2.951, 2.959, 23.314], [5.688, 1.589, 16.752], [4.454, 4.997, 19.313], [6.448, 1.521, 21.789], [0.251, 7.422, 19.36], [4.991, 8.923, 11.971], [8.202, 4.104, 22.889], [4.812, 8.02, 19.02], [6.237, 1.636, 19.485], [3.228, 2.718, 11.924], [9.95, 1.518, 21.788], [4.7, 5.355, 21.303], [0.038, 2.182, 16.864], [0.827, 4.818, 13.938], [4.303, 9.488, 13.877], [2.956, 4.559, 11.134], [4.877, 3.753, 12.401], [2.052, 8.631, 13.045], [0.056, 7.194, 14.923], [4.021, 4.147, 15.534], [1.226, 4.215, 15.87], [4.357, 0.864, 18.647], [8.253, 0.735, 17.445], [9.023, 8.895, 16.288], [3.907, 6.22, 15.784], [2.507, 6.114, 13.514], [6.294, 2.393, 11.853], [8.307, 4.126, 18.215], [3.102, 9.258, 19.375], [0.565, 10.157, 12.487], [6.984, 9.626, 16.861], [0.646, 10.194, 15.084], [4.78, 5.849, 11.993]]}, "run_times": ["melt and quench of 2 cells with the learned potential PET-MAD, 64 runs (164 atoms): 4,088 to 6,541 s each on 4 vCPUs (AMD EPYC).", "r²SCAN relaxation in VASP, 127 runs (164 atoms): 902 to 9,894 s each on 16 vCPUs (AMD EPYC, Intel Xeon).", "HSE06 single point in VASP, 4 runs (164 atoms): 1,234 to 2,274 s each on 16 vCPUs (AMD EPYC).", "r²SCAN relaxation in VASP, with no result as it passed its time limit: 24,004 s on 16 vCPUs (AMD EPYC)."]}